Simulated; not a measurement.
{"formula": "TlScGeSe3", "space_group": "P2_1/m", "property": "relaxed structure and formation energy", "method": {"name": "r²SCAN+rVV10", "program": "our DFT code"}, "notes": ["A learned potential took the relaxation's first steps, and DFT finished it. No distortion of lower symmetry was looked for, except any that an order of spins or orbitals brings, so the crystal may be unstable against one.", "The values with spin–orbit coupling rest on a further run, with no atom moved. All the others leave it out. In our tests on six compounds, our DFT code and VASP differed by 0.01 eV per atom on average in the coupling's effect on the formation energy.", "The hull is built from a list of measured and predicted phases of these elements, in the same method. Most of those were relaxed by a learned potential and then loosely by DFT, which in a few left the potential's cell as it was.", "In our tests the cohesive energies of 22 transition metals missed by 0.4 eV per atom on average, and a compound carries its elements' errors in proportion.", "Without spin–orbit coupling, which lowers free atoms of Tl, Pb, Bi and Po, the cohesive energy is too high.", "A label such as Se1 counts that element's sites, in the structure's order.", "Our list of phases has no other structure of this formula, so none was compared.", "Without spin–orbit coupling, a narrow gap in r²SCAN+rVV10 of a compound of Sb, Te, Hg or Tl can be too wide as well as too narrow."], "values": {"formation_energy_eV_per_atom": -1.041, "energy_above_hull_meV_per_atom": 11, "cohesive_energy_eV_per_atom": 4.16, "band_gap_eV": 1.07, "gap_is_direct": false, "least_direct_gap_eV": 1.37, "density_g_per_cm3": 5.81, "volume_Å3_per_atom": 26.62, "magnetic_order": "none", "formation_energy_with_spin_orbit_eV_per_atom": -1.015, "band_gap_with_spin_orbit_eV": 1.02, "least_direct_gap_with_spin_orbit_eV": 1.34, "dimensions_of_bonding": 3, "is_polar": false, "nearest_neighbours_Å": {"Ge–Se": 2.46, "Sc–Se": 2.67, "Tl–Se": 3.18}, "neighbours": {"Tl": "7 Se at 3.18 to 3.62 Å and 1 Ge at 3.33 Å", "Sc": "6 Se at 2.67 to 2.73 Å [ScSe₆ octahedron]", "Ge": "3 Se (1 at 2.46 and 2 at 2.58 Å), 2 Ge at 2.90 Å and 1 Tl at 3.33 Å", "Se1": "1 Ge at 2.46 Å, 2 Sc at 2.72 Å and 2 Tl at 3.40 Å", "Se2": "3 Sc (1 at 2.67 and 2 at 2.71 Å) and 2 Tl at 3.18 Å", "Se3": "2 Ge at 2.58 Å, 1 Sc at 2.73 Å and 3 Tl (1 at 3.35 and 2 at 3.62 Å)"}, "shortest_distances_of_other_pairs_Å": {"Sc–Ge": 3.59, "Sc–Sc": 3.83, "Tl–Tl": 3.86, "Tl–Sc": 3.91}, "lowest_mixture_of_other_formulas": [{"formula": "TlScSe2", "space_group": "R-3m", "share_of_atoms": 0.667, "formation_energy_eV_per_atom": -1.457, "structure_is_from": "the Materials Project"}, {"formula": "GeSe", "space_group": "R-3m", "share_of_atoms": 0.333, "formation_energy_eV_per_atom": -0.242, "structure_is_from": "Alexandria"}], "energy_above_that_mixture_meV_per_atom": 11}, "structure": {"cell": {"a": 8.301, "b": 3.856, "c": 10.505, "beta": 108.2}, "sites": [["Tl", "2e", 0.2315, 0.25, 0.2735], ["Sc", "2e", 0.6336, 0.25, 0.1547], ["Ge", "2e", 0.1335, 0.25, 0.5579], ["Se", "2e", 0.1226, 0.25, 0.7894], ["Se", "2e", 0.6075, 0.25, 0.8952], ["Se", "2e", 0.6526, 0.25, 0.4194]], "relaxed_in": "r²SCAN+rVV10", "before_relaxation": {"source": "a calculated one from the Open Quantum Materials Database", "space_group": "P2_1/m", "cell": {"a": 8.466, "b": 3.9, "c": 10.68, "beta": 108.54}, "sites": [["Tl", "2e", 0.2337, 0.25, 0.2708], ["Sc", "2e", 0.634, 0.25, 0.1544], ["Ge", "2e", 0.1342, 0.25, 0.5603], ["Se", "2e", 0.1252, 0.25, 0.7912], ["Se", "2e", 0.604, 0.25, 0.8957], ["Se", "2e", 0.6541, 0.25, 0.417]]}}, "notes_on_the_results": {"notes": ["Through its 7 Se, Tl shares faces with 2 Tl and 1 Sc, edges with 2 Tl, 1 Sc and 1 Ge, and corners with 8 Sc and 6 Ge. Through its 6 Se, Sc shares a face with 1 Tl, edges with 1 Tl, 4 Sc and 2 Ge, and corners with 8 Tl. Through its 3 Se, Ge shares edges with 1 Tl and 2 Sc, and corners with 6 Tl and 2 Ge (Ge–Se–Ge 97°).", "The formation energy is relative to hcp Tl, hcp Sc (ferromagnetic in r²SCAN+rVV10, unlike the real metal; the moments lower that metal by about 40 meV per Sc atom), diamond Ge and trigonal Se.", "The GeSe in the mixture lies 29 meV per atom below a measured form, which is in space group Pnma (COD 1528768).", "No moments survive from a start with parallel spins.", "The band gap is indirect, from a point near k = (0.5, 0.09, −0.5) to a point near k = (0.16, 0, 0.17). The least direct gap lies at the zone-boundary point k = (0.5, 0, −0.5). Here k is in the reciprocal axes of the conventional cell."], "on_the_method": {"known_error": "On compounds with a large volume per atom in our tests, it missed measured formation enthalpies by 0.06 eV per atom and volumes by 1.7% on average. Its competing phases and elements may have used any of our builds. Put on one zero, their energies agreed within 0.13 meV per atom in nine of ten, but about one magnetic run in fifty ended in another state."}}, "run_times": {"relaxation_and_ground_state": ["The learned potential PET-MAD, first guess at the structure, which DFT may not use (12 atoms): 12 s on 4 vCPUs (AMD EPYC).", "Our DFT code, r²SCAN+rVV10 single point, 2 runs (12 atoms): 12 s (18 k-points) and 36 s (30 k-points, spin-polarised) on 4 vCPUs (Intel Xeon).", "Our DFT code, r²SCAN+rVV10 relaxation, 2 runs (12 atoms): 14 s (120 k-points, 2 steps) and 20 s (30 k-points, 10 steps) on 16 vCPUs (Intel Xeon).", "Our DFT code, r²SCAN+rVV10 single point with band energies, 2 runs (12 atoms, 30 k-points): 6 s (bands at 70 k-points) and 18 s (bands at 69 k-points) on 16 vCPUs.", "Our DFT code, r²SCAN+rVV10 single point with band energies, 3 runs (12 atoms, 30 k-points): from 22 s to 32 s (both of those: bands at 25 k-points) on 4 vCPUs (Intel Xeon), summing to 76 s.", "Our DFT code, r²SCAN+rVV10+SOC single point with band energies (12 atoms, 18 k-points, bands at 14 k-points): 19 s on 16 vCPUs (Intel Xeon).", "Together these used 30 vCPU-minutes."]}}